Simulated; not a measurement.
{"formula": "Zr3Ni4Ge4", "space_group": "Immm", "property": "electric field gradients and quadrupole couplings", "method": {"name": "r²SCAN", "program": "our DFT code", "known_error": "In our tests on 74 crystals, 83 quadrupole couplings of various elements lay typically 10% from the measured ones, and within 25% four times in five, though small ones can be far off."}, "notes": ["The gradients are for atoms at rest. Vzz is the tensor's principal value of largest size. A coupling is the size of eQVzz/h, for the isotope's tabulated quadrupole moment Q (Stone, IAEA, INDC(NDS)-0833, 2021). A site's number counts its element's sites in the structure's order.", "The gradient at Ni is less sure than the known error says. In our repeats of gradients over 0.3 × 10²¹ V/m² that passed our other checks, our DFT code's and VASP's sizes differed by over a quarter at 17 of 48 sites of Ni and 12 of 44 of Ir, against 4% of all others."], "caution": "Some of these results are doubtful; see the notes after them.", "structure": {"cell": {"a": 3.92, "b": 6.5, "c": 12.926}, "sites": [["Zr", "2a", 0, 0, 0], ["Zr", "4j", 0.5, 0, 0.3719], ["Ni", "8l", 0, 0.3009, 0.3226], ["Ge", "4h", 0, 0.1994, 0.5], ["Ge", "4i", 0, 0, 0.2133]], "relaxed_in": "r²SCAN", "starting_structure": "a calculated one from the Materials Cloud three-dimensional crystals database, as copied in the data set Massive Atomic Diversity"}, "values": {"sites": {"Zr1": {"Vzz_1e21_V_per_m2": -0.98, "asymmetry": 0.84, "isotope": "91Zr", "quadrupole_coupling_size_MHz": 4.17, "highest_NQR_line_MHz": 1.13}, "Zr2": {"Vzz_1e21_V_per_m2": -3.99, "asymmetry": 0.76, "isotope": "91Zr", "quadrupole_coupling_size_MHz": 17.0, "highest_NQR_line_MHz": 4.67}, "Ni": {"Vzz_1e21_V_per_m2": 0.97, "asymmetry": 0.61, "isotope": "61Ni", "quadrupole_coupling_size_MHz": 3.79, "highest_NQR_line_MHz": 2.01}, "Ge1": {"Vzz_1e21_V_per_m2": 7.91, "asymmetry": 0.19, "Vzz_axis": "along b (towards a neighbouring Ge)", "isotope": "73Ge", "quadrupole_coupling_size_MHz": 37.5, "highest_NQR_line_MHz": 6.23}, "Ge2": {"Vzz_1e21_V_per_m2": -4.66, "asymmetry": 0.9, "Vzz_axis": "along a", "isotope": "73Ge", "quadrupole_coupling_size_MHz": 22.1, "highest_NQR_line_MHz": 3.42}}}, "ground_state": {"method": "r²SCAN", "program": "our DFT code", "energy_above_hull_meV_per_atom": 0, "magnetic_order": "none"}, "notes_on_the_results": {"notes": ["By Löwdin's projections, Ge1's p orbital along the axis of Vzz holds 0.95 electrons, and the two across it 1.14 each on average; Ge2's p orbital along the axis of Vzz holds 1.17 electrons, and the two across it 1.09 each on average. These counts move charge from anions to cations, so they compare only between sites with like neighbours, and to about 0.03 electron. So small an imbalance says little about the gradient.", "At Zr1, Zr2 and Ni, a coarser mesh of k-points may change the gradient by up to a quarter, or by 0.04 × 10²¹ V/m² where it is small.", "Where the asymmetry is near 1, Vzz's sign and axis say little."]}, "run_times": {"this_property": ["Our DFT code, r²SCAN single point with electric field gradients (11 atoms, 1,280 k-points): 19 s on 16 vCPUs (Intel Xeon).", "Our DFT code, r²SCAN single point with electric field gradients (11 atoms, 512 k-points): 23 s on 4 vCPUs (AMD EPYC).", "Our DFT code, r²SCAN single point (11 atoms, 512 k-points): 36 s on 4 vCPUs (AMD EPYC).", "Together these used 9.0 vCPU-minutes."]}}